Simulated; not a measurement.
{"formula": "BaMo3O10", "space_group": "P2_1/c", "property": "point defect", "of": {"defect": "Mn on Mo's site", "site": ["Mo", "4e", 0.3479, 0.6276, 0.4148]}, "method": {"name": "DD-RSH-CAM supercell at one k-point, with the atoms held where r²SCAN left them after a search in PBEsol, and corrected for its size", "program": "VASP 6.6.1, with our DFT code for the band gap and the permittivities, and pydefect 0.10.1 for the correction", "known_error": "Only four levels of V to Ni in semiconductors were checked, which were 0.5 eV from measured ones on average and up to 1.2."}, "notes": ["VASP then ran DD-RSH-CAM on six of the defect's structures and on the perfect cell, with the atoms held. Those are the states that were stable in r²SCAN or might become so, with any other spin that lay lowest in PBEsol but that neither of the two could hold, and the hybrid hasn't tested any other charge. The valence-band top is the perfect cell's highest level, moved by r²SCAN's step from its k-point to the true top, and the gap of 4.9 eV is DD-RSH-CAM's by our DFT code. DD-RSH-CAM's share of exact exchange falls from 100% at short range to 23% at long range, which is the inverse of the crystal's electronic permittivity, and is half way between at 0.4 Å. Where a band edge is made of d levels whose shell isn't full, DD-RSH-CAM's gap can be far too wide: by 1 to 3 eV in the monoxides from MnO to NiO (Liu et al., 2020, J. Phys.: Condens. Matter 32, 015502). In our tests it is 0.7 eV too wide in TiO₂, whose shell is empty, and in LiCoO₂, whose cobalt has no moment, it is 6.5 eV where HSE06 gives 4.2.", "Only the nearest neighbours are listed, so longer bonds may be left out.", "The remaining notes are on the crystal's structure and ground state.", "The gap in r²SCAN is typically 20 to 30% too narrow, by our tests."], "caution": "Some of these results are doubtful; see the notes after them.", "values": {"host_band_gap_eV": 4.95, "stable_charges": [1, 0, -1, -2], "further_charges_may_be_stable": true, "transition_levels": [{"charges": "+1/0", "above_valence_band_eV": 0.26, "below_conduction_band_eV": 4.69}, {"charges": "0/-1", "above_valence_band_eV": 1.74, "below_conduction_band_eV": 3.21}, {"charges": "-1/-2", "above_valence_band_eV": 3.07, "below_conduction_band_eV": 1.88}]}, "structure": {"cell": {"a": 7.064, "b": 7.571, "c": 15.137, "beta": 106.35}, "sites": [["Ba", "4e", 0.1779, 0.1278, 0.3165], ["Mo", "4e", 0.2818, 0.137, 0.6002], ["Mo", "4e", 0.3296, 0.6473, 0.6348], ["Mo", "4e", 0.3479, 0.6276, 0.4148], ["O", "4e", 0.1069, 0.1468, 0.6607], ["O", "4e", 0.111, 0.6113, 0.6617], ["O", "4e", 0.1466, 0.1297, 0.4877], ["O", "4e", 0.189, 0.6152, 0.3066], ["O", "4e", 0.1961, 0.6359, 0.4909], ["O", "4e", 0.3439, 0.6128, 0.1195], ["O", "4e", 0.3663, 0.1205, 0.1149], ["O", "4e", 0.4332, 0.6394, 0.9157], ["O", "4e", 0.4318, 0.1128, 0.929], ["O", "4e", 0.4954, 0.135, 0.7577]], "relaxed_in": "r²SCAN", "starting_structure": "a calculated one from the Alexandria database"}, "ground_state": {"method": "r²SCAN", "program": "our DFT code", "energy_above_hull_meV_per_atom": 6, "magnetic_order": "none"}, "notes_on_the_results": {"notes": ["Charges from +1 to −3 were calculated, in a supercell of 112 atoms whose images lie 10.4 Å apart. There, at one mean-value k-point, away from Γ, VASP relaxed 32 defect structures with PBEsol, and then, with r²SCAN, the best at each charge that the defect held. A relaxation stops, often at its first step in the second functional, once it is predicted to gain under 4 meV more in the first or 8 meV in the second, and that gain is counted. One that runs out of steps may have up to 50 meV left. The size correction (after Kumagai and Oba) uses a static permittivity of 10 to 39 by axis. Of three sites it is on the one that is lowest at a charge of +1, by 0.48 and 0.55 eV in PBEsol. Its other charges were started only there, and on another site its levels may differ.", "As the Fermi level rises through the gap, the defect's charge goes from +1 to 0, then −1, then −2. (+1/0) lies 0.26 eV above the valence-band top and 4.69 eV below the conduction-band bottom. (0/−1) lies 1.74 eV above the valence-band top and 3.21 eV below the conduction-band bottom. (−1/−2) lies 3.07 eV above the valence-band top and 1.88 eV below the conduction-band bottom.", "Counting from the valence-band top, the study from r²SCAN's energies, in HSE06's gap of 3.8 eV, has (+1/0) at 1.78 eV; (0/−1) at 2.68 eV; (−1/−2) at 2.87 eV. That puts (+1/0) 1.98 eV, (0/−1) 1.08 eV and (−1/−2) 0.89 eV below HSE06's conduction-band bottom.", "At a charge of +1, it has 4 O at 1.58 to 1.63 Å, where Mo had 4 O at 1.71 to 1.91 Å, and lies 0.4 Å off the site. At a charge of 0, with one unpaired electron and 62% of the atoms' spin on one Mn, it has 4 O at 1.60 to 1.69 Å, where Mo had 4 O at 1.71 to 1.91 Å, and lies 0.3 Å off the site. At a charge of −1, with two unpaired electrons and 76% of the atoms' spin on one Mn, it has 5 O at 1.62 to 1.89 Å, where Mo had 4 O at 1.71 to 1.91 Å. At a charge of −2, with three unpaired electrons and 87% of the atoms' spin on one Mn, it has 5 O at 1.70 to 2.04 Å, where Mo had 5 O at 1.71 to 2.19 Å, and lies 0.3 Å off the site.", "At a charge of −1, DD-RSH-CAM leaves a force of 5.4 eV/Å, net of any in the perfect cell, on an atom, so that state might gain up to some tenths of an eV by relaxing.", "At a charge of −3 at least one starting structure didn't settle, or rearranged the whole cell, and is left out. Where Mn has a partly filled d or f shell, its levels are less sure, since its structures and spins come from semilocal functionals, and a hybrid too can misplace such a shell. At a charge of −3 a state with four unpaired electrons lay lowest in PBEsol, but had some of its charge in a band. So the one that was kept, with no unpaired electrons, may be an excited state, and that charge more stable than it seems.", "These further numbers aren't settled. Another state at a charge of −3 isn't counted, since a carrier is held only weakly or loosely, and a distortion that wasn't calculated might trap it. If it is counted, then by DD-RSH-CAM's own states, at +1, 0, −1, −2 and −3, (−2/−3) lies 0.13 eV below the conduction-band bottom. The energy of so spread an electron depends on the cell. At its one k-point, the perfect crystal's lowest empty level lies 0.02 eV above the conduction-band bottom, and the electron gains up to 0.35 eV by exchange with itself."]}, "run_times": {"this_property": ["Our DFT code, r²SCAN DFPT permittivity and Born charges with their ground state (56 atoms, 24 k-points, further k-points of its own for the field's response): 52 s on 16 vCPUs (AMD EPYC).", "Our DFT code, RPA@r²SCAN dielectric matrix at one q-point with its ground state (56 atoms, 2 k-points, 3,240 empty bands, 100 eV screening cutoff): 5.2 min on 16 vCPUs (AMD EPYC).", "Our DFT code, DD-RSH-CAM single point (56 atoms, 18 k-points): 6.8 min on 32 vCPUs (Intel Xeon).", "Our DFT code, DD-RSH-CAM's screened stand-in single point with band energies (56 atoms, 18 k-points, bands at 2 k-points): 11 min on 32 vCPUs (AMD EPYC).", "Our DFT code, r²SCAN single point (56 atoms, 18 k-points): 12 s on 16 vCPUs (AMD EPYC).", "Our DFT code, HSE06 single point with band energies (56 atoms, 18 k-points, bands at 2 k-points): 11 min on 32 vCPUs (AMD EPYC).", "Our DFT code, r²SCAN single point with band energies (56 atoms, 24 k-points, bands at 4 k-points): 20 s on 16 vCPUs (AMD EPYC).", "Our DFT code, r²SCAN DFPT Γ-point phonons, permittivity and Born charges with their ground state (56 atoms, 24 k-points, further k-points of its own for the field's response): 6.3 min on 16 vCPUs (AMD EPYC).", "pydefect, finite-size charge corrections, 37 runs: 2 to 4 s each on 4 vCPUs, summing to 1.7 min.", "Its runs, timed or not, include those on the perfect crystal, and the semilocal search for the defect's structures."]}}